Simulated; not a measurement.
{"formula": "NiRhAu2", "space_group": "P4mm", "property": "magnetic moments under pressure", "method": {"name": "r²SCAN, from cells of slightly less and more volume with the shape and atoms relaxed, at 0 K", "program": "dft", "known_error": "In our tests of r²SCAN on three strongly magnetic metals, the net moment's fall with pressure was within 12% of the measured one in two of them, but three times too small in YFe₂, and in 29 crystals whose d ln m/d ln V was 1 or more, another meta-GGA found no magnetic order in half, and typically differed by a factor of two in the rest."}, "notes": ["The values leave out spin–orbit coupling.", "The remaining notes are on the crystal's structure and ground state.", "The magnetic orders were compared without spin–orbit coupling, which is strong on Rh, and can change which is lowest.", "r²SCAN can give a metal moments that are too large, or that the real one lacks, and can choose the wrong order."], "caution": "The crystal's structure or ground state is in some doubt; see the notes after the results.", "structure": {"cell": {"a": 2.798, "c": 7.651}, "sites": [["Ni", "1a", 0, 0, 0], ["Rh", "1b", 0.5, 0.5, 0.2016], ["Au", "1a", 0, 0, 0.4711], ["Au", "1b", 0.5, 0.5, 0.7616]], "relaxed_in": "r²SCAN", "starting_structure": "a calculated one from the Alexandria database"}, "values": {"log_moment_slope_with_log_volume": 1.0, "hydrostatic_bulk_modulus_GPa": 176}, "ground_state": {"method": "r²SCAN", "program": "dft", "energy_above_hull_meV_per_atom": 66, "magnetic_order": "ferromagnetic", "kind_of_order_is_decided_in_this_method": false}, "notes_on_the_results": {"notes": ["With 2% less and more volume (steps of 0.02 in ln V), and the shape and atoms relaxed, in the same magnetic order, the pressure changes by +3.74 and −3.32 GPa, which is a bulk modulus of 176 GPa. Each 1% of volume changes a by 0.25% and c by 0.51%.", "The integral of the spin density's size, which is 0.54 μB per atom, changes by −2.03% when squeezed and by +1.95% when stretched, so d ln m/d ln V is 1.00. The net moment changes by −0.035 and +0.033 μB per formula unit.", "The remaining notes are on the crystal's structure and ground state.", "The magnetic order is undecided, since the lowest states are too close to rank with confidence."]}, "run_times": {"this_property": ["r²SCAN relaxation in a fixed cell, 7 runs (4 atoms, 3,468 k-points, spin-polarised): from 26 s (1 step) to 52 s (3 steps) on 16 vCPUs, summing to 4.1 min."]}}